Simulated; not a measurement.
{"material": "amorphous Sn₄₃Zn₃₄Ga₂₃ oxide", "family": "amorphous oxide semiconductors", "design": {"base": "Sn", "second": "Zn", "second_percent": 34, "third": "Ga", "third_percent": 23, "fourth": null, "fourth_percent": 0}, "nominal_atomic_percent": {"Ga": 9.04, "O": 60.71, "Sn": 16.9, "Zn": 13.36}, "method": "One cell of this glass, which learned potentials quenched from the melt and DFT then relaxed. One cell's values scatter about the glass's. Springs kept the hot anions from pairing. So fast a quench leaves more disorder than a real glass has, and the composition may really crystallise or unmix. VASP then calculated the cells in r²SCAN+rVV10 at one k-point, without spin. A cell counts as relaxed if no force is over 0.15 eV/Å. A learned potential proposes how the ions follow a strain or a field, and directions in which it slides are pinned. That can leave one cell's modulus a fifth too high. The moduli are Voigt's averages, an upper bound. Neighbours are counted within 1.32 times the cation's usual distance to its three nearest anions, and their means are over the cations. The mean bond length averages each kind of bond's median. The formation energy is from the elements' crystals and molecules, whose runs had their own cutoff and k-meshes, with no correction. The electrons' responses are plain r²SCAN's. ε∞ is from our DFT code, by perturbation theory on a 3×3×3 mesh, with the cells as VASP had relaxed them. The ions' part of κ is VASP's, with Born charges from a finite field at one k-point. The spectrum is VASP's, of independent electrons on a 3×3×3 mesh, with the empty bands raised by HSE06's shift. Tauc's line is fitted where α is 30,000 to 200,000 per cm, and no gap is given where it ends well below the cells' lowest transitions. The index is at 633 nm, from our DFT code's ε∞, with that spectrum's dispersion.", "check_against_measurements": {"summary": "Against measurements on dense films and bulk glasses of oxides and oxynitrides, this method's mean error, and its root-mean-square error in a change, were: density 1% low and 5% (45 cases); Young's modulus 18% low and 21% (29 cases); index 1% high and 3% (34 cases); dielectric constant κ 3% low and 37% (76 cases); Tauc gap 13% low and 23% (31 cases, and 1 with no value). Over amorphous materials of all sorts, they were 1% high and 2% for 50 bond lengths, and 1% high and 13% for 53 coordination numbers. No formation energy or thermal conductivity was compared. Those cases had ε∞ from VASP's finite field at one k-point, so the index and κ with our DFT code's ε∞ haven't been compared with measurements.", "properties": {"density": {"bar": "met", "least_change_taken_as_resolved": "12%"}, "Young's modulus": {"bar": "missed, with an error in a change of 21% (23% among films), against a bar of 11% and 64% for predicting no change", "least_change_taken_as_resolved": "26%"}, "refractive index": {"bar": "missed, with an error in a change of 4.1% among films, against a bar of 3.5% and 19% for predicting no change", "least_change_taken_as_resolved": "7%"}, "dielectric constant κ": {"bar": "missed, with an error in a change of 37% (45% among films), against a bar of 15% and 90% for predicting no change", "least_change_taken_as_resolved": "57%"}, "mean bond length": {"bar": "missed, with an error in a change of 2.7% among films, against a bar of 2% and 22% for predicting no change", "least_change_taken_as_resolved": "4%"}, "mean coordination number": {"bar": "missed, with an error in a change of 13% (15% among films), against a bar of 10% and 69% for predicting no change", "least_change_taken_as_resolved": "17%"}}}, "atoms_in_the_cell": {"Ga": 10, "O": 62, "Sn": 17, "Zn": 13}, "density_g_per_cm3": 6.017, "youngs_modulus_gpa": 112.326, "mean_coordination": 5.075, "mean_bond_length_angstrom": 2.011, "formation_energy_ev_per_atom": -1.758, "static_dielectric_constant": 13.427, "refractive_index": 2.085, "bulk_modulus_gpa": 119.29, "shear_modulus_gpa": 41.817, "electronic_dielectric_constant": 4.137, "hse06_gap_between_levels_at_gamma_ev": 2.47, "failures": [], "structure_from_the_learned_potential": {"cubic_cell_side_angstrom": 10.817, "positions_angstrom": {"Ga": [[3.892, 1.52, 9.521], [0.06, 0.017, 6.286], [1.762, 4.638, 5.134], [5.802, 10.014, 8.33], [1.945, 0.111, 0.421], [8.552, 10.298, 1.556], [9.946, 10.405, 9.482], [10.586, 4.546, 7.794], [4.943, 4.747, 9.102], [8.141, 0.785, 7.339]], "O": [[0.808, 0.898, 2.008], [7.724, 7.317, 7.323], [5.424, 0.394, 9.631], [9.782, 8.918, 1.927], [5.221, 0.191, 6.881], [6.937, 5.267, 5.091], [1.627, 4.399, 0.89], [0.94, 3.628, 6.544], [2.527, 1.916, 10.779], [8.959, 3.559, 7.1], [9.871, 0.49, 7.81], [10.19, 3.211, 1.38], [3.179, 10.725, 1.915], [0.139, 6.75, 3.313], [4.179, 5.765, 7.787], [0.926, 5.759, 8.539], [4.45, 8.918, 3.53], [8.989, 5.474, 8.763], [6.531, 6.614, 2.499], [0.632, 4.072, 3.805], [1.399, 9.094, 3.786], [5.781, 1.208, 1.28], [6.106, 8.583, 5.595], [3.477, 8.711, 6.104], [7.089, 9.307, 2.081], [10.09, 8.553, 9.287], [5.794, 0.305, 3.817], [4.823, 8.696, 0.665], [2.606, 6.886, 2.438], [10.336, 3.29, 9.314], [10.201, 9.045, 6.189], [6.033, 2.686, 5.435], [8.665, 7.843, 4.406], [6.593, 4.529, 8.238], [1.679, 6.491, 5.591], [8.938, 5.529, 2.293], [8.493, 10.744, 10.591], [5.023, 8.389, 8.605], [3.307, 3.657, 5.185], [8.097, 0.282, 5.562], [7.6, 9.861, 7.883], [0.225, 1.014, 4.719], [4.756, 3.179, 10.162], [4.275, 4.252, 2.35], [0.358, 0.638, 10.317], [7.458, 3.095, 0.13], [0.111, 6.677, 0.766], [3.225, 0.712, 4.85], [2.098, 8.166, 8.467], [5.067, 5.542, 0.062], [9.871, 5.76, 6.15], [6.505, 3.36, 3.029], [2.99, 10.485, 9.569], [7.26, 1.921, 8.413], [1.577, 8.992, 0.366], [7.843, 7.375, 0.171], [8.47, 0.91, 2.643], [2.745, 6.741, 10.407], [3.809, 2.434, 7.909], [1.641, 0.474, 7.032], [4.466, 6.216, 4.841], [8.857, 2.92, 4.233]], "Sn": [[8.241, 3.602, 9.188], [7.263, 1.624, 4.116], [8.328, 7.471, 2.172], [0.676, 2.642, 10.807], [5.089, 4.296, 4.473], [0.047, 4.999, 2.103], [3.539, 8.579, 9.985], [4.678, 10.119, 5.191], [0.926, 8.121, 2.061], [0.768, 7.304, 9.798], [10.575, 7.318, 5.152], [5.177, 10.196, 2.038], [3.276, 5.54, 1.132], [8.029, 8.919, 6.054], [5.667, 3.247, 1.166], [1.86, 0.251, 3.534], [7.939, 5.379, 6.813]], "Zn": [[4.906, 7.348, 6.828], [7.996, 4.589, 3.594], [8.434, 7.393, 9.203], [2.661, 2.053, 6.39], [10.109, 1.891, 2.846], [5.566, 2.189, 7.212], [5.783, 7.422, 3.993], [2.419, 6.398, 7.485], [10.315, 2.978, 5.419], [6.988, 1.126, 10.464], [2.534, 9.76, 7.49], [6.018, 7.15, 0.618], [3.013, 7.59, 4.322]]}}, "structure_relaxed_by_dft": {"cubic_cell_side_angstrom": 10.794, "positions_angstrom": {"Ga": [[3.884, 1.5, 9.498], [0.069, 0.027, 6.281], [1.761, 4.628, 5.107], [5.807, 9.978, 8.325], [1.938, 0.098, 0.415], [8.542, 10.278, 1.558], [9.91, 10.372, 9.448], [10.578, 4.515, 7.783], [4.922, 4.718, 9.074], [8.124, 0.804, 7.326]], "O": [[0.791, 0.884, 1.999], [7.699, 7.304, 7.298], [5.417, 0.373, 9.634], [9.762, 8.892, 1.923], [5.226, 0.194, 6.879], [6.924, 5.272, 5.079], [1.624, 4.38, 0.876], [0.957, 3.613, 6.526], [2.526, 1.91, 10.763], [8.945, 3.539, 7.08], [9.859, 0.514, 7.794], [10.152, 3.195, 1.366], [3.168, 10.7, 1.915], [0.132, 6.719, 3.305], [4.168, 5.74, 7.758], [0.939, 5.735, 8.518], [4.438, 8.903, 3.522], [8.983, 5.468, 8.756], [6.505, 6.581, 2.495], [0.631, 4.044, 3.778], [1.382, 9.077, 3.785], [5.751, 1.22, 1.292], [6.099, 8.58, 5.583], [3.472, 8.7, 6.097], [7.069, 9.284, 2.082], [10.067, 8.525, 9.252], [5.783, 0.308, 3.816], [4.802, 8.684, 0.664], [2.599, 6.876, 2.431], [10.311, 3.263, 9.296], [10.185, 9.028, 6.182], [6.025, 2.692, 5.437], [8.651, 7.827, 4.393], [6.585, 4.524, 8.217], [1.673, 6.482, 5.57], [8.911, 5.51, 2.25], [8.468, 10.721, 10.567], [5.027, 8.345, 8.59], [3.308, 3.646, 5.157], [8.075, 0.285, 5.549], [7.613, 9.842, 7.875], [0.221, 1.026, 4.706], [4.75, 3.154, 10.144], [4.246, 4.239, 2.36], [0.35, 0.629, 10.289], [7.437, 3.119, 0.147], [0.11, 6.654, 0.756], [3.221, 0.725, 4.834], [2.088, 8.147, 8.443], [5.066, 5.506, 0.071], [9.855, 5.745, 6.133], [6.488, 3.363, 3.027], [2.985, 10.457, 9.531], [7.246, 1.924, 8.426], [1.57, 8.963, 0.361], [7.815, 7.361, 0.164], [8.446, 0.915, 2.641], [2.749, 6.716, 10.384], [3.799, 2.448, 7.899], [1.646, 0.492, 7.031], [4.461, 6.212, 4.846], [8.833, 2.925, 4.232]], "Sn": [[8.225, 3.608, 9.183], [7.244, 1.63, 4.111], [8.3, 7.449, 2.157], [0.671, 2.617, 10.79], [5.086, 4.297, 4.467], [0.039, 4.98, 2.082], [3.533, 8.55, 9.955], [4.667, 10.106, 5.187], [0.919, 8.099, 2.058], [0.766, 7.278, 9.768], [10.555, 7.309, 5.141], [5.165, 10.179, 2.035], [3.266, 5.524, 1.134], [8.02, 8.912, 6.036], [5.651, 3.256, 1.168], [1.853, 0.256, 3.525], [7.929, 5.367, 6.796]], "Zn": [[4.923, 7.311, 6.802], [7.989, 4.595, 3.581], [8.407, 7.385, 9.176], [2.648, 2.072, 6.38], [10.084, 1.896, 2.86], [5.559, 2.197, 7.21], [5.778, 7.42, 3.985], [2.419, 6.393, 7.449], [10.29, 2.965, 5.417], [6.973, 1.136, 10.459], [2.545, 9.754, 7.483], [5.985, 7.135, 0.614], [3.006, 7.584, 4.318]]}}, "run_times": ["r²SCAN response to a field in our DFT code, 4 runs (99 to 102 atoms): 26 to 32 s each on one H100."]}